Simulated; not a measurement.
{"formula": "LiB2PO6", "space_group": "C2/c", "property": "effective masses", "method": {"name": "r²SCAN without spin–orbit coupling or phonons, as the bare bands' conductivity masses, averaged over each edge's carriers at 300 K", "program": "The DFT code and BoltzTraP2 26.3.1", "known_error": "In our tests against HSE06 with spin–orbit coupling, r²SCAN's mean masses were 8% off for the electrons of 12 semiconductors and 13% off for the holes of nine, which were mostly too light."}, "notes": ["A carrier's mass is the harmonic mean over directions.", "The distance to the next band is the least at one k-point, among the states within 0.1 eV of the edge.", "Coordinates of k are in the reciprocal axes of the conventional cell.", "The remaining notes are on the crystal's structure and ground state.", "The gap in r²SCAN is typically 20 to 30% too narrow, by our tests."], "structure": {"cell": {"a": 8.942, "b": 9.646, "c": 4.51, "beta": 115.42}, "sites": [["Li", "4e", 0, 0.0992, 0.25], ["B", "8f", 0.2259, 0.0725, 0.8439], ["P", "4e", 0, 0.7099, 0.25], ["O", "8f", 0.1029, 0.3792, 0.0497], ["O", "8f", 0.115, 0.1994, 0.6562], ["O", "8f", 0.1813, 0.037, 0.1051]], "relaxed_in": "r²SCAN", "starting_structure": "a calculated one from the Alexandria database"}, "values": {"electron_mass_mₑ": 0.6, "electron_masses_by_direction_mₑ": {"normal to the bc plane": 0.55, "along b": 0.57, "along c": 0.72}, "electron_density_of_states_mass_mₑ": 0.6, "effective_density_of_conduction_states_at_300_K_per_cm3": 1.2e+19, "conduction_bottom_at": "Γ", "distance_to_the_next_conduction_band_eV": 0.94, "hole_mass_mₑ": 1.9, "hole_masses_by_direction_mₑ": {"at 8° from the normal to the ab plane": 1.3, "at 8° from a": 2.4, "along b": 2.9}, "hole_density_of_states_mass_mₑ": 2.0, "effective_density_of_valence_states_at_300_K_per_cm3": 6.9e+19, "valence_top_at": "zone-boundary point k = (0, 1, 0)", "distance_to_the_next_valence_band_eV": 0.4}, "ground_state": {"method": "r²SCAN", "program": "dft", "energy_above_hull_meV_per_atom": 45, "magnetic_order": "none"}, "run_times": {"this_property": ["r²SCAN single point with band energies, 5 runs (20 atoms, 60 k-points): from 5 s (bands at 93 k-points) to 16 s (bands at 320 k-points) on 16 vCPUs (Intel Xeon), summing to 60 s.", "BoltzTraP2, band interpolation and Boltzmann transport (20 atoms, 3 bands, 426 irreducible k-points): 6 s on 4 vCPUs (Intel Xeon).", "Together these used 16 vCPU-minutes."]}}